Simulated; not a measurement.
{"formula": "SrZnOTe", "space_group": "P6_3mc", "property": "Seebeck coefficient against doping and temperature", "of": {"carriers": "electrons"}, "method": {"name": "Boltzmann equation at a constant relaxation time, on r²SCAN's bands with spin–orbit coupling", "program": "The DFT code and BoltzTraP2 26.3.1", "known_error": "In our only tests with gaps over 1 eV in r²SCAN, on three oxides and TiCoSb, whose gaps reach 2.2 eV, it fell short of all 14 measured coefficients, typically by a third. Our checks add no k-points between the lines that a note describes, so a value can occasionally be off by several times what they show, above all where many bands cross near an edge, as in a supercell."}, "notes": ["Each mass is that of one parabolic band with as many electrons and the same conductivity or Seebeck coefficient.", "The values without an axis are for grains of all orientations side by side.", "While one sign of carrier conducts, the coefficient depends on how the relaxation time changes with energy, and not on its length. The second set of values has scattering in proportion to the density of states, which in doped crystals missed measurements by more, nearly always falling short, and sometimes had the wrong sign.", "Doping only moves the Fermi level in the static crystal's bands, which is crude at 10²¹ per cm³. Phonon drag and polarons are left out, and whether the crystal can be so doped or so heated isn't calculated.", "The remaining notes are on the crystal's structure and ground state.", "The gap of an oxide of Zn, Cd, In or tetravalent Sn in r²SCAN is often half the real one.", "With spin–orbit coupling a gap in r²SCAN is usually too narrow, so it needn't be nearer the real one than the gap without."], "caution": "Some of these results are doubtful; see the notes after them.", "values": {"net_doping_per_cm3": [1e+18, 1e+19, 1e+20, 1e+21], "seebeck_coefficient_microvolt_per_K": {"300 K": [-304, -128, -48, -59], "600 K": [-404, -218, -129, -101], "900 K": [-514, -327, -207, -130]}, "seebeck_coefficient_with_scattering_by_density_of_states_microvolt_per_K": {"300 K": [-259, -89, 1, -26], "600 K": [-342, -154, -14, 2], "900 K": [-403, -210, -50, 10]}, "seebeck_coefficient_by_axis_microvolt_per_K": {"a": {"300 K": [-303, -127, -53, -64], "600 K": [-406, -221, -148, -108], "900 K": [-530, -344, -231, -138]}, "c": {"300 K": [-305, -130, -39, -20], "600 K": [-401, -213, -84, -42], "900 K": [-476, -284, -135, -66]}}, "conductivity_over_relaxation_time_1e18_per_ohm_m_s": {"300 K": [0.12, 1.1, 9.0, 60], "600 K": [0.11, 1.1, 8.4, 58], "900 K": [0.093, 0.9, 7.6, 55]}, "conductivity_over_relaxation_time_by_axis_1e18_per_ohm_m_s": {"a": {"300 K": [0.12, 1.2, 9.0, 80], "600 K": [0.11, 1.1, 9.0, 77], "900 K": [0.099, 0.97, 8.6, 74]}, "c": {"300 K": [0.11, 1.1, 9.0, 21], "600 K": [0.1, 1.0, 7.4, 20], "900 K": [0.081, 0.78, 5.6, 18]}}, "fermi_level_above_the_conduction_band_bottom_eV": {"300 K": [-0.02, 0.06, 0.29, 0.49], "600 K": [-0.11, 0.03, 0.25, 0.48], "900 K": [-0.23, -0.04, 0.18, 0.46]}, "conductivity_mass_in_electron_masses": {"300 K": [0.24, 0.25, 0.31, 0.47], "600 K": [0.26, 0.27, 0.33, 0.48], "900 K": [0.3, 0.31, 0.37, 0.51]}, "seebeck_mass_in_electron_masses": {"300 K": [0.23, 0.23, 0.35, 2.0], "600 K": [0.25, 0.26, 0.53, 1.8], "900 K": [0.39, 0.42, 0.73, 1.7]}, "highest_power_factor_over_relaxation_time_1e10_W_per_m_K2_s": {"300 K": 22, "600 K": 59, "900 K": 93}, "doping_at_that_power_factor_per_cm3": {"300 K": 7e+20, "600 K": 9e+20, "900 K": 1e+21}, "seebeck_coefficient_at_that_power_factor_microvolt_per_K": {"300 K": -69, "600 K": -106, "900 K": -130}, "with_a_coefficient_of_at_least_100_microvolt_per_K": {"highest_power_factor_over_relaxation_time_1e10_W_per_m_K2_s": {"300 K": 1.9}, "doping_at_that_power_factor_per_cm3": {"300 K": 9e+18}, "seebeck_coefficient_at_that_power_factor_microvolt_per_K": {"300 K": -135}}, "gap_of_these_bands_eV": 2.23}, "structure": {"cell": {"a": 4.185, "c": 12.374}, "sites": [["Sr", "2b", "1/3", "2/3", 0], ["Zn", "2a", 0, 0, 0.1993], ["O", "2a", 0, 0, 0.0463], ["Te", "2b", "1/3", "2/3", 0.2878]], "relaxed_in": "r²SCAN", "starting_structure": "a calculated one, made by putting other elements into a structure from the Materials Project or the Crystallography Open Database and relaxing it with the learned potential PET-OMat"}, "ground_state": {"method": "r²SCAN", "program": "dft", "energy_above_hull_meV_per_atom": 12, "magnetic_order": "none"}, "notes_on_the_results": {"notes": ["The bands have a gap of 2.23 eV, against a gap of 2.48 eV without spin–orbit coupling.", "The sums count the calculated bands' states within 1.2 eV of the band edges, with BoltzTraP2's limit on the Fermi function's argument (fd._FD_XMAX) set to 60. For the second set, our script finds the mean squared velocity at each energy in bins of 0.005 meV, on up to eight randomly shifted k-meshes.", "BoltzTraP2 interpolated the bands from 143 k-points that symmetry leaves distinct, and misses further points near the edges by about 1 meV. The crystal's lattice planes lie up to 12.4 Å apart, so each k-point near a band edge was put on a line of 12 across the zone, at right angles to those planes. As a check, the sums were repeated with lines of half as many, and with a Fourier series that is smoother from one line to the next, each time with other random shifts. That changes the given tables of Seebeck coefficients and conductivities by 2% or less, with a coefficient's size taken as at least 86 μV/K and at most 500.", "The highest power factor is sought among the dopings of 10¹⁷ to 10²¹ per cm³ that give the coefficient the carriers' own sign, and leave the Fermi level within 0.5 eV of the gap. At 900 K it is still rising at one of those limits. At 300 K its coefficient is under 100 μV/K in size, so the carriers' own conduction of heat would leave a poor thermoelectric."]}, "run_times": {"this_property": ["r²SCAN+SOC single point with band energies, 3 runs (8 atoms, 72 k-points): from 14 s (bands at 24 k-points) to 32 s (bands at 59 k-points) on 16 vCPUs (Intel Xeon), summing to 65 s.", "r²SCAN+SOC single point with band energies (8 atoms, 72 k-points, bands at 77 k-points): 4.6 min on 4 vCPUs (Intel Xeon).", "BoltzTraP2, band interpolation and Boltzmann transport, 3 runs (8 atoms, 16 bands): from 18 s (143 irreducible k-points) to 24 s (104 irreducible k-points) on 4 vCPUs (AMD EPYC), summing to 61 s.", "Together these used 40 vCPU-minutes."]}}